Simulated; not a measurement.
{"step": "Al(Me-amd)(C2H5)* → Al(C2H5)* + Me-amd*", "abbreviations": {"Me-amd": "N,N'-dimethylacetamidinate, C4H9N2"}, "face": "NiAl(100)", "about": "Part of a network of reactions for the thermal atomic layer deposition of NiAl on itself. The slab was cut from the crystal at rev-vdW-DF2's lattice (a = 2.881 Å), and is 8.6 Å thick, with its lowest 57% of atoms held and Al outermost. In rev-vdW-DF2 its surface energy is 26% above that of the lowest face that was tried, (110), at chemical potentials midway between those of the film's equilibria with its two neighbouring solids. In rev-vdW-DF2's tests of this slab with Cl, CO and an adatom, a finer k-mesh than the energies' moved an energy of adsorption by up to 0.02 eV (1.4%), a wider cell (where the site was the same) by 0.007 eV (0.4%), and more held layers by 0.03 eV (1.9%), where the percentages are of those energies' mean size.", "method": "Plane-wave PAW DFT in our DFT code. rev-vdW-DF2 made the structures and vibrations, from starts that learned potentials proposed, and r²SCAN+rVV10, optB88-vdW and RPBE are single points on those structures. optB88-vdW is close kin to rev-vdW-DF2, so their agreement shows little, and RPBE has no dispersion, so it binds large fragments too weakly. A star marks what is adsorbed. Each fragment is alone in its cell on a clean face, where a film that grows is crowded and rough. Energies are electronic, with no zero-point energy unless they say so. The slab is Al48Ni36, with its lowest 48 atoms held, in a cell of 1.00 nm² by 27.5 Å, with a dipole correction. Its k-mesh is 2×2 shifted for structures and 3×3 shifted for energies, which are extrapolated from a Gaussian smearing of 0.2 eV. Each energy had a search for lower electronic states. rev-vdW-DF2's also tested for a magnet, and the other methods have spin only where it found one. Wavenumbers are with the slab held still, so by the reduced mass the stretch of a bond to one of its atoms is too low, by up to about half where that atom is much the lighter. Reactants and products are each at their lowest found, and apart, from runs that aren't among those timed here. Atoms count as bonded within 1.22 times the sum of their covalent radii plus 0.1 Å, and hollows of different stacking aren't told apart.", "search": "The learned potential PET-MAD began 32 scans, and refined the lowest, which it also tried at 24 other places. Another learned potential climbed from 32 copies of the lowest tops. DFT tried 2 of the lowest paths, and a lower one may exist. Moves between sites and conformers are taken to be faster than the step. One calculator jumped between all these structures, which is the likely cause of any warning on its trajectory's energy.", "known_errors": ["Against 15 barriers of small molecules on Ru, Rh, Ir and NiAl, derived from measurements (three are those of functionals that match molecular beams, one of them RPBE), the mean absolute error was 0.41 eV (46% of the mean size) in rev-vdW-DF2, 0.50 (55%) in r²SCAN+rVV10, 0.35 (39%) in optB88-vdW and 0.16 (18%) in RPBE. On average rev-vdW-DF2 put the 7 from the gas 0.56 eV (77%) too low, the 5 splittings on the surface 0.29 eV (31%) too low and the 3 recombinations 0.28 eV (22%) too high. In rev-vdW-DF2, 29 differences between them of over 0.2 eV (0.87 on average) were 58% off, and 86% had the right sign. So rev-vdW-DF2 missed our pass mark (0.2 eV and 25%, with differences under 50% off and 85% right in sign). RPBE met it. Trends between faces are barely tested. No measured case had a halogen, a precursor or a large ligand, or was on Mo or a silicide.", "In all 26 whole reactions that were checked against tabulated enthalpies (of metal halides, carbonyls and RuO₄), all four methods put the way from the gaseous precursor to the film too far uphill, by a mean 1.6 to 1.9 eV a molecule (47% to 57% of the mean size). Their spread doesn't show this error, and how it's shared among the steps is unknown.", "A random 162 steps were searched again on PET-MAD alone, about three times as hard and from another seed. In rev-vdW-DF2 its top was over 0.1 eV lower (about 14% of a typical barrier) in 24, and that much higher in 11. Only 10 of the lower ones were converged saddles that lead to the products, and those were at most 0.5 eV lower.", "As a test of the program alone, VASP made r²SCAN+rVV10 single points on the same structures for 1099 steps of smaller fragments without spin. Its barriers differed from our DFT code's by a mean 0.004 eV (0.6% of their mean size), and by at most 0.03."], "outcome": "The top is a saddle that was converged on DFT's forces, with a negative curvature along its mode. DFT relaxations from its two sides gave the structures before and after it. Those could stop at 0.05 eV/Å, so either may be a shelf and no true minimum.", "top_above_the_reactants_eV": {"rev-vdW-DF2": 0.8, "r²SCAN+rVV10": 0.89, "optB88-vdW": 0.82, "RPBE": 0.51, "range": "0.38 eV, 50% of their mean size (0.09 eV without RPBE)"}, "reaction_energy_eV": {"rev-vdW-DF2": -0.11, "r²SCAN+rVV10": -0.04, "optB88-vdW": -0.14, "RPBE": -0.45, "range": "0.41 eV, 222% of their mean size (0.10 eV without RPBE)", "signs": "agree"}, "rates": {"about": "By transition-state theory, at kT/h over the highest in free energy of the top and the two sides, with no tunnelling, diffusion or count of equivalent paths. Where two fragments meet, a constant is per site, and is to be multiplied by both coverages. The adsorbate's atoms vibrate harmonically on a rigid slab, with imaginary modes and those under 50 cm⁻¹ raised to that, which understates the entropy of what is loosely bound.", "°C": [200, 300, 400], "forward": {"rev-vdW-DF2_zero_point_change_to_the_top_eV": 0.02, "rev-vdW-DF2_prefactor_over_the_top_at_300_°C_per_s": "6.6e+13", "log10_rate_constant_per_s": {"rev-vdW-DF2": [5.0, 6.6, 7.7], "r²SCAN+rVV10": [4.1, 5.8, 7.1], "optB88-vdW": [4.8, 6.4, 7.6], "RPBE": [8.1, 9.1, 9.9], "range": [4.0, 3.3, 2.8], "range_without_RPBE": [0.9, 0.8, 0.6]}}, "backward": {"rev-vdW-DF2_zero_point_change_to_the_top_eV": 0.03, "rev-vdW-DF2_prefactor_over_the_top_at_300_°C_per_s": "1.3e+13", "log10_rate_constant_per_s": {"rev-vdW-DF2": [3.1, 4.8, 6.1], "r²SCAN+rVV10": [2.9, 4.7, 6.0], "optB88-vdW": [2.5, 4.4, 5.7], "RPBE": [2.4, 4.3, 5.7], "range": [0.7, 0.5, 0.4], "range_without_RPBE": [0.6, 0.4, 0.4]}}}, "in_rev-vdW-DF2": {"apart": {"Al(Me-amd)(C2H5)*": "Al to 3 Al; N to 1 Al; C to 1 Al; N to 2 Al", "Al(C2H5)*": "Al to 4 Al", "Me-amd*": "N to 2 Al (×2); C to 1 Al"}, "along_the_path": {"before": {"eV_against_the_top_on_the_structures_mesh": -0.02, "parting_Al1–N19_Å": 2.22, "bonded": "Al to 2 Al; N to 1 Al (×2)"}, "top": {"eV_against_the_top_on_the_structures_mesh": 0.0, "parting_Al1–N19_Å": 2.54, "bonded": "Al to 2 Al; N to 1 Al (×2)"}, "after": {"eV_against_the_top_on_the_structures_mesh": -0.92, "parting_Al1–N19_Å": 4.54, "bonded": "Al to 4 Al; N to 1 Al (×2)"}}, "at_the_top": {"bonds_to_the_slab_Å": {"Al1–Al(s)": [2.53, 2.61], "N13–Al(s)": [1.97], "N19–Al(s)": [2.0]}, "own_bonds_Å": {"Al1–C2": 1.99, "C2–C5": 1.54, "C9–N13": 1.47, "N13–C14": 1.33, "C14–C15": 1.5, "C14–N19": 1.37, "N19–C20": 1.48}, "bader_charge_e": "not given, as its basins were doubtful", "work_function_eV": {"clean": 4.22, "with_it": 3.23}, "largest_move_of_a_slab_atom_Å": 0.15, "wavenumbers_cm-1": "79i 48 56 72 77 93 108 126 155 164 190 195 217 223 238 242 253 263 315 363 431 516 542 584 590 612 810 893 922 950 971 1000 1022 1076 1090 1102 1125 1135 1154 1212 1332 1350 1360 1372 1393 1402 1408 1425 1427 1435 1443 1444 1453 1460 1494 2897 2905 2906 2920 2945 2947 2947 2970 2973 2981 2989 3002 3025 3058", "structure_Å": "Al1 0.00 0.00 2.10; C2 -0.27 -0.01 4.07; H3 -0.23 -1.05 4.44; H4 0.54 0.54 4.58; C5 -1.63 0.62 4.43; H6 -1.69 1.66 4.09; H7 -1.82 0.61 5.51; H8 -2.46 0.08 3.94; C9 1.09 -3.88 2.81; H10 0.21 -4.32 2.31; H11 0.78 -3.58 3.82; H12 1.86 -4.66 2.86; N13 1.53 -2.72 2.02; C14 2.27 -1.80 2.63; C15 2.86 -2.09 3.99; H16 2.18 -1.76 4.80; H17 3.81 -1.56 4.11; H18 3.05 -3.16 4.11; N19 2.47 -0.59 2.04; C20 3.16 0.44 2.84; H21 2.94 1.42 2.38; H22 4.25 0.30 2.83; H23 2.80 0.47 3.88; Al(s) 0.41 1.37 0.01; Al(s) -1.20 -1.16 0.09; Al(s) 1.22 -2.74 0.07; Al(s) 2.76 -0.38 0.07"}}, "run_times": ["a search for a fragment's poses with the learned potential PET-MAD (107 atoms): 1,169 s on 16 vCPUs (AMD EPYC).", "a search for a step's saddles with the learned potential PET-MAD (107 atoms): 1,311 s on 16 vCPUs (Intel Xeon).", "rev-vdW-DF2 search for a saddle and its ends in our DFT code, with the learned potential PET-MAD choosing the steps (107 atoms): 1,197 s on 16 vCPUs (Intel Xeon).", "rev-vdW-DF2 relaxation of a slab in our DFT code (84 atoms): 53 s on 16 vCPUs (Intel Xeon).", "rev-vdW-DF2 single point on a slab in our DFT code, with a search for lower electronic states, 3 runs (84 to 107 atoms): 37 to 808 s each on 16 vCPUs (AMD EPYC, Intel Xeon).", "r²SCAN+rVV10 single point on a slab in our DFT code, with a search for lower electronic states, 2 runs (84 to 107 atoms): 130 to 312 s each on 16 vCPUs (AMD EPYC, Intel Xeon).", "optB88-vdW single point on a slab in our DFT code, with a search for lower electronic states, 2 runs (84 to 107 atoms): 52 to 73 s each on 16 vCPUs (AMD EPYC, Intel Xeon).", "RPBE single point on a slab in our DFT code, with a search for lower electronic states, 2 runs (84 to 107 atoms): 36 to 44 s each on 16 vCPUs (AMD EPYC, Intel Xeon).", "searches for saddles and their ends with a learned potential, and not DFT (107 atoms): 27 s on one shared H100.", "rev-vdW-DF2 force constants of an adsorbate by finite differences in our DFT code, 4 runs (107 atoms): 508 to 832 s each on 16 vCPUs (AMD EPYC, Intel Xeon)."]}